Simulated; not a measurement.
{"property": "capture of carriers at a defect's level", "host": "α-Al₂O₃", "formula": "Al2O3", "space_group": "R-3c", "defect": "Co on a site of Al", "symbol": "Co_Al", "level": "(0/-1)", "method": "Every value is calculated by DFT, and not measured, in our plane-wave PAW DFT code. Each is under its method's name: the screened hybrid HSE06; DD-r²SCAN, which is r²SCAN with a share of 1/ε∞ = 0.322 of unscreened exact exchange; the middle-range hybrid HISS; or plain r²SCAN, whose gap is too narrow. The cell has 190 sites, on r²SCAN's lattice, with one mean-value k-point and smooth cutoffs centred on 510 eV (HSE06 and HISS) and 540 eV (DD-r²SCAN and r²SCAN). Each charge's start came from a search of many sites, shapes and spins in r²SCAN and HSE06. HSE06 relaxed those starts. To find two states that a downhill path joins, one charge's structure is then given the other charge and relaxed. Each method relaxed both states at those spins, and followed each along the line through the minima, with closed shells kept unpolarised. Lower electronic states were searched for at both minima's structures, and not at the other points. The points take a looser SCF tolerance than the default, which moved a test's energy by under 0.2 meV. Where the carrier leaves its orbital on the defect, the difference of the two curves is extended as a straight line. Levels have Kumagai and Oba's correction (Phys. Rev. B 89, 195205), and count from that method's own band edges. The ions beyond the cell are added, as a second vibration that a point charge displaces, to the relaxation energies, Huang–Rhys factors, light, barriers and cross-sections. Cross-sections follow Alkauskas, Yan and Van de Walle (Phys. Rev. B 90, 075202), on each method's anharmonic curves. All take HSE06's electron–phonon coupling with the bands within 26 meV of the edge, uncorrected for the cell's charge, and a point charge's Sommerfeld factor at HSE06's harmonic mean mass. That analysis is by our own code. There is no spin–orbit coupling, dispersion term, vibrational entropy or narrowing of the gap by vibrations.", "lab_check": {"result": "This kind missed most of the marks that were set before it was compared with measurements. Only its levels passed. The figures are HSE06's, mostly for Si, Ge and GaN, and no gate oxide or silicon nitride was checked.", "levels": "Passed in HSE06 and DD-r²SCAN, and missed in the other two. 55 of 57 were found, and missed by 0.13 eV on average (10% of the gap), and by up to 0.67. DD-r²SCAN's missed by 0.13, HISS's by 0.18 and r²SCAN's by 0.28. Differences within a host missed by 0.14 eV, which is 90% of their mean size, though those over 0.2 eV had the right sign in 93% of pairs. The only three in oxides (Ga₂O₃ and ZnO) were all about 0.4 eV too shallow (34 to 71% of their depth). HSE06's gaps of GaN and AlN are 8% too narrow, and the other hybrids' 5 to 16% too wide. Oxides' gaps may be further off.", "relaxation_energies": "Missed. 20 were too large by 0.17 eV on average (53% of the measured mean), as an offset and not a factor, and the other hybrids' were larger still. In GaN about 0.07 eV of that comes from how the measured ones are defined. Changes within a host were good to 28%, and those over 0.1 eV had the right sign in 96% of pairs. Ten phonon energies were 37% too low, largely as they leave out the ions beyond the cell.", "light": "Missed. All 16 energies were too low, by 0.45 eV on average (17%; DD-r²SCAN's missed by 12% and HISS's by 11%) and by up to 1.3 in ZnO, though changes over 0.2 eV within a host all had the right sign. Ten widths in GaN were within 11% on average, but their order was unreliable.", "cross_sections": "Missed badly. 30 of 44 got a value. The 16 that release under three times their relaxation energy were off by a median factor of 10, and by up to 10⁵. The other 14 were off by a median factor of about 6,000, and by up to 10¹⁰ or more, nearly all too low, as were all 7 at attractive centres.", "barriers": "Missed. The cross-sections' own had a value for only 11, which missed by 0.02 eV on average, or as much as their size. Of the 16 classical barriers on the curves, 8 were under 0.1 eV, and the rest were 0.12 to 2.3 eV. So a high barrier or a small cross-section here doesn't show that the real capture is slow."}, "known_error": "A random sample, of 69 levels of 25 defects, was repeated in HSE06 in a cell about twice as large, at one k-point. In gaps over 2 eV the levels moved by 0.3% of the gap on average, the relaxation energies by 1.5% of their mean and the barriers by 5% of theirs. In narrower gaps those were 1.3%, 7% and 27%, the last mostly in a few cases. Cross-sections typically moved under twofold, but at worst by over 10⁵ (in Ge). By the later, fuller set of those repeats, about one in nine distances between the minima, and one in seven Huang–Rhys factors, moved by 10% or more. Searching 26 crossings in all coordinates changed their barriers by about 20% of their mean, and lowered 5 by over 0.1 eV. In a small cell, VASP's HSE06 repeated 172 sums of the two relaxation energies to 0.3% of their mean in the wider gaps, and to 0.5% in the narrower. In one more it ended in another electronic state, and was 55% higher. A barrier that rests on an extended curve is rough. Searching 47 defects again, with three times the random moves, found a state that was over 0.1 eV lower at 5 of their 154 stable charges (3%), all in oxides.", "definitions": "Q is the mass-weighted distance along the straight line from the higher charge's minimum (x = 0) to the lower's (x = 1). A charge's relaxation energy is its energy at the other's structure above its own minimum. Its phonon energy is from the cell's curvature along Q about that minimum, and its Huang–Rhys factor counts the phonons in its relaxation. A barrier on the curves is the least classical energy at which the two states meet, with the carrier at its band's edge. Tunnelling or a crossing off the line can make a real activation energy far lower, and a repulsive centre's field adds to it. Marcus's is (released − λ)²/4λ, for the mean relaxation energy λ, where the two are within twofold. A capture is inverted if it releases more than the final charge's relaxation energy. Light's energies are vertical ones, between the level and that band's edge. They're given where they lie in the gap and both charges keep the carrier on the defect, and don't show that it glows. A width is at half height, for a Gaussian. It takes one vibration along the line for all those in the cell, and so is narrower than they would give wherever soft and stiff ones both take part. A cross-section is for direct capture by many phonons alone, into one final structure, and is the coefficient over √(3kT/m), with the density-of-states mass. It leaves out capture through excited or hydrogen-like states, other vibrations, Auger capture and light, so a real one can be far larger. The carrier is taken to be in its band, though many oxides trap holes by themselves. A host's atom between the sites, with an empty site beside it, has sometimes just swung aside by about 1 Å, with its bonds whole. A small v is a vacancy.", "notes_with_values_in_HSE06_unless_they_name_another_method": ["Some of these results are doubtful; see the notes after them."], "band_gap_eV": {"HSE06": 8.11, "DD-r²SCAN": 10.15, "HISS": 9.45, "r²SCAN": 7.15}, "level_above_valence_band_eV": {"HSE06": 2.61, "DD-r²SCAN": 3.13, "HISS": 2.92, "r²SCAN": 2.3}, "distance_between_the_minima_u½Å": {"HSE06": 1.59, "DD-r²SCAN": 1.56, "HISS": 1.67, "r²SCAN": 1.49}, "longest_move_of_an_atom_Å": {"HSE06": 0.15, "DD-r²SCAN": 0.16, "HISS": 0.16, "r²SCAN": 0.14}, "part_of_each_relaxation_energy_from_ions_beyond_the_cell_eV": 0.39, "states": [{"charge": 0, "net_spin_μB": 2, "structure_in_HSE06": "One Co lies on a 6-fold site of Al, with 6 O at 1.88 to 2.03 Å.", "relaxation_energy_eV": {"HSE06": 1.32, "DD-r²SCAN": 1.37, "HISS": 1.46, "r²SCAN": 1.17}, "phonon_energy_meV": {"HSE06": 59, "DD-r²SCAN": 61, "HISS": 61, "r²SCAN": 57}, "Huang_Rhys_factor": {"HSE06": 19.0, "DD-r²SCAN": 20.0, "HISS": 21.0, "r²SCAN": 17.0}}, {"charge": -1, "net_spin_μB": 3, "structure_in_HSE06": "One Co lies on a 6-fold site of Al, with 6 O at 1.97 to 2.14 Å.", "relaxation_energy_eV": {"HSE06": 1.41, "DD-r²SCAN": 1.47, "HISS": 1.55, "r²SCAN": 1.27}, "phonon_energy_meV": {"HSE06": 56, "DD-r²SCAN": 59, "HISS": 57, "r²SCAN": 56}, "Huang_Rhys_factor": {"HSE06": 22.0, "DD-r²SCAN": 22.0, "HISS": 24.0, "r²SCAN": 19.0}}], "electron_capture": {"reaction": "Co_Al(0) + e⁻ → Co_Al(-1)", "centre": "neutral", "energy_released_eV": {"HSE06": 5.5, "DD-r²SCAN": 7.02, "HISS": 6.52, "r²SCAN": 4.85}, "barrier_on_the_curves_eV": {"HSE06": "over 2.5", "DD-r²SCAN": "over 2.5", "HISS": "over 2.5", "r²SCAN": "over 2.5"}, "Marcus's_barrier_eV": {"HSE06": "over 2.5", "DD-r²SCAN": "over 2.5", "HISS": "over 2.5", "r²SCAN": "over 2.5"}, "emitted_light_eV": {"HSE06": 4.09, "DD-r²SCAN": 5.54, "HISS": 4.97, "r²SCAN": 3.58}, "its_width_at_0_K_eV": {"HSE06": 0.76, "DD-r²SCAN": 0.79, "HISS": 0.79, "r²SCAN": 0.73}, "absorbed_light_that_frees_the_carrier_eV": {"HSE06": 6.82, "DD-r²SCAN": 8.38, "HISS": 7.99, "r²SCAN": 6.02}, "doubts_on_the_cross_section": "In HSE06 the capture releases over three times its relaxation energy, where one vibration gives far too little, and other routes usually take over. The coupling is that of one of several orbitals of nearly the same energy, so the carrier's own may differ.", "direct_multiphonon_cross_section_at_300_K_cm²": {"HSE06": "under 1e-24", "DD-r²SCAN": "under 1e-24", "HISS": "under 1e-24", "r²SCAN": "under 1e-24"}, "in_HSE06": {"coupling_eV_per_u½Å": 0.021, "coupling_taken_at": "Co_Al(-1)", "Sommerfeld_factor_at_300_K": 1.0}}, "hole_capture": {"reaction": "Co_Al(-1) + h⁺ → Co_Al(0)", "centre": "attractive", "energy_released_eV": {"HSE06": 2.61, "DD-r²SCAN": 3.13, "HISS": 2.92, "r²SCAN": 2.3}, "barrier_rests_on_an_extended_curve_in": "HSE06, DD-r²SCAN, HISS and r²SCAN", "Marcus's_barrier_eV": {"HSE06": 0.28, "DD-r²SCAN": 0.52, "HISS": 0.33, "r²SCAN": 0.24}, "emitted_light_eV": {"HSE06": 1.29, "DD-r²SCAN": 1.77, "HISS": 1.46, "r²SCAN": 1.13}, "its_width_at_0_K_eV": {"HSE06": 0.69, "DD-r²SCAN": 0.71, "HISS": 0.72, "r²SCAN": 0.66}, "absorbed_light_that_frees_the_carrier_eV": {"HSE06": 4.02, "DD-r²SCAN": 4.6, "HISS": 4.47, "r²SCAN": 3.57}, "doubts_on_the_cross_section": "An attractive centre often captures much faster through its hydrogen-like states.", "direct_multiphonon_cross_section_at_300_K_cm²": {"HSE06": 4.4e-19, "DD-r²SCAN": 5.8e-21, "HISS": 1.1e-19, "r²SCAN": 1.1e-18}, "its_range_among_the_hybrids_in_decades": 1.9, "in_HSE06": {"coupling_eV_per_u½Å": 0.0015, "coupling_taken_at": "Co_Al(0)", "Sommerfeld_factor_at_300_K": 15.0, "coefficient_at_300_K_cm³_per_s": 3.5e-12, "cross_section_cm²": {"150 K": 5e-19, "450 K": 6.5e-19}, "its_activation_energy_near_300_K_eV": 0.01}}, "agreement_between_methods": {"the_level_lies": {"in the gap's lower half": "HSE06, DD-r²SCAN, HISS and r²SCAN"}, "the_lower_barrier_on_the_curves_is": {"the hole's": "HSE06, DD-r²SCAN, HISS and r²SCAN"}, "the_electron's_capture_is": {"inverted": "HSE06, DD-r²SCAN, HISS and r²SCAN"}, "the_hole's_capture_is": {"inverted": "HSE06, DD-r²SCAN, HISS and r²SCAN"}, "range_of_λ_among_the_hybrids_as_percent_of_its_mean": 10}, "atoms_in_HSE06": {"orbital_that_takes_the_carrier": "By Löwdin's projections at x = 0.5 and one k-point, which can make like atoms differ, it has 52% on Co1 (mostly d), 14% on O1 (mostly p) and 14% on O2 (mostly p), and 0% on the half of the atoms that is furthest from the defect.", "bonds_and_near_distances_that_change_most_Å_from_0_to_-1": ["O2–Co1 1.921 → 2.136", "O5–Co1 2.008 → 2.136", "O6–Co1 2.027 → 2.136", "O1–Al2 1.974 → 1.878", "O1–Co1 1.883 → 1.966", "O2–Al1 2.005 → 1.930"], "columns": "atom | place at x = 0, in Å from the defect's middle | move to x = 1, in Å | moments at x = 0 and 1, in μB | Bader charges likewise", "nearest_atoms": ["Co1 | 0.00 0.00 0.00 | 0.01 0.01 0.13 | 1.80 2.65 | 1.65 1.38", "O1 | 1.67 -0.10 0.86 | 0.14 -0.02 0.04 | -0.04 0.05 | -1.52 -1.65", "O2 | -1.44 0.00 -1.27 | -0.07 -0.01 -0.10 | -0.05 0.04 | -1.53 -1.67", "O3 | -0.94 -1.43 0.88 | -0.06 -0.05 0.02 | 0.07 0.05 | -1.58 -1.65", "O4 | -0.74 1.56 0.88 | -0.04 0.07 0.03 | 0.07 0.05 | -1.58 -1.65", "O5 | 0.78 -1.27 -1.35 | 0.01 -0.03 -0.03 | 0.06 0.04 | -1.60 -1.67", "O6 | 0.76 1.31 -1.35 | 0.00 0.02 -0.02 | 0.06 0.04 | -1.61 -1.67", "Al1 | 0.04 0.01 -2.64 | -0.02 0.00 0.07 | 0.00 0.01 | 2.59 2.59", "Al2 | 2.39 -1.37 2.19 | 0.03 0.02 -0.01 | 0.00 0.00 | 2.59 2.59"]}, "curves_in_HSE06": {"columns": "x | Q in u½Å | the cell's energy in eV above its own minimum, of Co_Al(0) | of Co_Al(-1). Brackets mark a point that the curve leaves out, as one charge's electrons are changing their state there or before it, and a dash one that wasn't obtained.", "points": ["-1.42 | -2.26 | 2.618 | 6.687", "-1.07 | -1.70 | 1.419 | 4.740", "-0.72 | -1.15 | 0.619 | 3.194", "-0.37 | -0.59 | 0.156 | 1.968", "0.00 | 0.00 | 0.000 | 1.017", "0.25 | 0.40 | 0.064 | 0.562", "0.50 | 0.80 | 0.248 | 0.246", "0.75 | 1.19 | 0.538 | 0.060", "1.00 | 1.59 | 0.925 | 0.000", "1.38 | 2.19 | (1.606) | 0.134", "1.80 | 2.87 | – | 0.592", "2.24 | 3.57 | – | 1.393", "2.71 | 4.32 | – | 2.593"]}, "host_crystal": {"primitive_cell_Å": ["-4.7596 0.0000 0.0000", "2.3798 -4.1219 0.0000", "-2.3798 1.3740 4.3321"], "supercell_matrix": [[-2, -3, -1], [0, 2, -1], [3, 0, -1]], "nearest_image_Å": 12.7, "means_over_directions_in_r²SCAN": {"optical_permittivity": 3.1, "static_permittivity": 10.1, "mean_longitudinal_optical_phonon_meV": 108}, "masses_of_one_band_and_valley_in_HSE06": {"electron": {"density_of_states": 0.38, "harmonic_mean": 0.38}, "hole": {"density_of_states": 2.1, "harmonic_mean": 0.9}}}, "notes_on_the_results": {"notes_with_values_in_HSE06_unless_they_name_another_method": ["This Co_Al(0) lies 0.57 eV above the lowest that was found at that charge, which has a net spin of 0 μB against this one's 2. The level between the two charges' lowest states is at 3.18 eV from the valence band's edge.", "At its own structure Co_Al(0) has a lower electronic state than the one whose values are given: by 0.40 eV in HSE06 (net spin 0 μB), 0.44 eV in DD-r²SCAN (net spin 4 μB), 0.39 eV in HISS (net spin 0 μB) and 0.61 eV in r²SCAN (net spin 0 μB).", "At the other charge's structure Co_Al(0) has a lower electronic state than the one whose values are given: by 0.39 eV in HSE06 (net spin 4 μB), 0.67 eV in DD-r²SCAN (net spin 4 μB), 0.42 eV in HISS (net spin 4 μB) and 0.38 eV in r²SCAN (net spin 0 μB).", "One carrier changes the net spin by only 1 μB, so no single capture joins the two charges' lowest states."]}, "run_times": ["HSE06 relaxation and search for lower electronic states in our DFT code, 4 runs (190 atoms): 27 to 112 s each on one H100.", "HSE06 in our DFT code: both charges' relaxations, the points of both curves, and the searches for lower electronic states (190 atoms): 388 s on one H100.", "HSE06 relaxation of the perfect supercell, and band edges in the primitive cell, in our DFT code (190 atoms): 22 s on one H200.", "HSE06 electron–phonon couplings with the band edges in our DFT code (190 atoms): 161 s on one H100.", "DD-r²SCAN in our DFT code: both charges' relaxations, the points of both curves, and the searches for lower electronic states (190 atoms): 483 s on one H100.", "DD-r²SCAN relaxation of the perfect supercell, and band edges in the primitive cell, in our DFT code (190 atoms): 14 s on one H200.", "HISS in our DFT code: both charges' relaxations, the points of both curves, and the searches for lower electronic states (190 atoms): 478 s on one H100.", "HISS relaxation of the perfect supercell, and band edges in the primitive cell, in our DFT code (190 atoms): 28 s on one H200.", "r²SCAN in our DFT code: both charges' relaxations, the points of both curves, and the searches for lower electronic states (190 atoms): 1,709 s on 32 vCPUs (AMD EPYC 9755).", "r²SCAN relaxation of the perfect supercell, and band edges in the primitive cell, in our DFT code (190 atoms): 12 s on 32 vCPUs (AMD EPYC)."]}